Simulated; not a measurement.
{"formula": "SrGe2O5", "space_group": "C2/c", "property": "surface energy and band edges", "of": {"face": "(0 1 1)", "termination": "O, with O at 0.78 Å, O at 0.86 Å and SrO at 1.36 Å beneath it as cut"}, "method": {"name": "r²SCAN on a slab, with HSE06 for the band edges that are marked so", "program": "dft", "known_error": "In our tests on ten faces, ionisation energies were on average 0.4 eV off in HSE06 and 0.8 in r²SCAN, and up to 1.1 and 1.7 too low (MgO), and seven faces' affinities 0.3 and 0.4 eV off on average, and up to 0.9 and 1.2; the surface energy is untested."}, "notes": ["The band edges are the crystal's own, and leave out the face's states in the gap.", "The cut isn't flat, but goes round some atoms.", "The cut breaks 16.2 Sr–O (2.55 to 3.12 Å) and 8.1 Ge–O (1.82 to 2.01 Å) bonds per nm², for the two new faces together.", "The slab is bare and stoichiometric. A learned potential (PET-OMat) chose its cut and starting positions, from which r²SCAN relaxed it, with its middle held. A reconstruction may have been missed.", "The remaining notes are on the crystal's structure and ground state.", "The gap in r²SCAN is typically 20 to 30% too narrow, by our tests."], "caution": "Some of these results are doubtful; see the notes after them.", "values": {"surface_energy_J_per_m2": 1.05, "ionisation_energy_eV": 6.39, "electron_affinity_eV": 3.17, "ionisation_energy_hse06_eV": 7.25, "electron_affinity_hse06_eV": 2.9, "gap_at_face_eV": 2.96, "filled_surface_states_above_valence_top_eV": 0.25, "tensile_surface_stress_averaged_over_directions_N_per_m": 0.0, "outer_atoms_move_out_from_slab_middle_A": {"O": -0.12}}, "structure": {"cell": {"a": 6.701, "b": 8.995, "c": 6.923, "beta": 112.67}, "sites": [["Sr", "4e", 0, 0.3352, 0.25], ["Ge", "4a", 0, 0, 0], ["Ge", "4e", 0, 0.6918, 0.25], ["O", "4e", 0, 0.063, 0.25], ["O", "8f", 0.1008, 0.1963, 0.6], ["O", "8f", 0.1957, 0.4279, 0.9248]], "relaxed_in": "r²SCAN", "starting_structure": "a guess, made by putting other elements into another crystal's structure, and relaxing or resizing it with learned potentials", "slab": {"atoms": 96, "thickness_A": 15.6, "surface_cell": {"a": 6.7, "b": 11.35, "gamma": 103.6}}}, "ground_state": {"method": "r²SCAN", "program": "dft", "energy_above_hull_meV_per_atom": 11, "magnetic_order": "none"}, "notes_on_the_results": {"notes": ["Relaxing moves Sr atoms by up to 1.6 Å, so the values are of a face that has rearranged, and may no longer end as it was cut.", "The surface energy isn't converged with thickness: a thinner slab gives 1.25 J/m²."]}, "run_times": {"this_property": ["The learned potential PET-OMat, first guess at the structure, which DFT may not use (16 atoms): 14 s on 4 vCPUs (AMD EPYC).", "The learned potential PET-OMat, screening and relaxations of candidate slabs, 3 runs (at most 128 atoms): from 1.9 min (1 face) to 14 min (14 faces) on 16 vCPUs (AMD EPYC), summing to 19 min.", "r²SCAN relaxation in a fixed cell, 6 runs (cell with vacuum): from 14 s (32 atoms, 9 k-points, 6 steps) to 72 s (48 atoms, 9 k-points, 8 steps) on 16 vCPUs, summing to 4.1 min.", "r²SCAN single point, 8 runs (cell with vacuum): from 8 s (32 atoms, 12 k-points) to 34 s (96 atoms, 9 k-points) on 16 vCPUs, summing to 2.8 min.", "r²SCAN single point, 4 runs: from 14 s (16 atoms, 60 k-points) to 34 s (32 atoms, 6 k-points, cell with vacuum) on 4 vCPUs (Intel Xeon), summing to 87 s.", "r²SCAN single point with band energies, 3 runs (cell with vacuum): from 31 s (48 atoms, 12 k-points, bands at 29 k-points) to 2.6 min (96 atoms, 6 k-points, bands at 17 k-points) on 16 vCPUs, summing to 5.0 min.", "r²SCAN single point with band energies, 2 runs (16 atoms, bands at 1 k-point): 9 s (30 k-points) and 10 s (45 k-points) on 4 vCPUs (Intel Xeon).", "HSE06 single point with band energies (16 atoms, 30 k-points, bands at 1 k-point): 7 s on 16 vCPUs (AMD EPYC).", "HSE06 single point, 3 runs (cell with vacuum): from 43 s (64 atoms, 4 k-points) to 63 s (32 atoms, 6 k-points) on 16 vCPUs, summing to 2.8 min.", "Together these used 9.1 vCPU-hours.", "These runs were for 3 cuts of its faces together."]}}